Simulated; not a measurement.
{"material": "amorphous Ga₀.₆Al₀.₄O₁.₅ on monolayer MoS₂", "family": "amorphous insulators on monolayer channels", "design": {"channel": "MoS2", "host": "Ga", "guest": "Al", "share": 0.4, "nitrogen": 0}, "what": "one periodic stack of amorphous Ga₀.₆Al₀.₄O₁.₅ and monolayer MoS₂, with two interfaces", "formula": "Al22Ga32Mo12H8O85S24", "method": "A stack is periodic, with one perfect trigonal prismatic sheet of 12 formula units between the two faces of a film of the insulator. The film was melted and quenched alone by the learned potential PET-MAD, with every mass set to 25 u, and four hydrogens on each face, which extra anions balance (two H₂O in an oxide). Restraints kept it within 21 Å, the anions apart, and each hydrogen on an anion near its face. That potential, with D3's dispersion, laid the sheet on the film and set the stack's height. Then r²SCAN+rVV10 relaxed its atoms for up to about eight steps at Γ, and r²SCAN at one other k-point lined up the sheet and the film's middle by the potentials at their atoms. The insulator's edges are medians over 6 cells of the glass alone, which PET-MAD quenched and r²SCAN relaxed. They are from PBE0 with 1/ε∞ of exact exchange, in one snapshot of PET-MAD's zero-point and 300 K vibrations. The sheet is cut from the 2H crystal, as r²SCAN+rVV10 relaxes that. Its edges are the free sheet's in HSE06, each moved as spin–orbit coupling moves r²SCAN's. The code is our DFT code, but for the crystal, the spin–orbit shifts and the glass's ε∞, which are VASP's.", "check_against_measurements": {"summary": "This method failed its check, against 20 barriers for holes by photoemission on MoS₂ and WS₂ of one or more layers. A change of insulator was 1.31 eV off (root mean square), where 0.5 was allowed and predicting no change gives 1.28. The values were 1.0 eV off, and the worst, one each of TiO₂ and ZnO, 2.5 eV. Three changes of channel on silica were 0.95 eV off, against 0.57. Six conduction edges by internal photoemission were from 0.4 eV too low to 1.4 eV too high. These figures are from before hydrogen was tethered to the anions in the melt. The channel's gap, which the barrier for electrons subtracts, is unchecked, as are the density, the permittivity and the bonds.", "properties": {}}, "caveats": ["The barriers rest on the dipoles of the film's faces, which the potential and the assumed amount of hydrogen set, and the standard errors leave that out. The potential feels no long-range field, and nothing keeps a film unpolarised. So a stack's barriers are for the film's middle, between faces whose own can differ by 2 eV. An insulator that is grown on a sheet may meet it quite differently, and its screening of the sheet's gap isn't included.", "A stack has a gap if r²SCAN gives it over 0.3 eV at its one k-point. The others are averaged in, and the mean is unsound if they are the majority.", "By our own rule, a cell is partly crystallised if its cations' strongest Bragg peak is over half a perfect crystal's. Glassy ones have 0.15 to 0.4 of it, and some lie between.", "The hybrid's gaps of these glasses can miss those of real films by about 2 eV either way. Silica's is 9.9 eV against a measured 8.9 (Afanas'ev and Stesmans, 2000).", "The quick quench leaves defects in some films, such as molecules of water, or silicon with under four anions."], "this_stack": {"electron_barrier_ev": 0.627, "hole_barrier_ev": 2.668, "r2scan_gap_at_one_k_point_ev": 2.128}, "mean_of_all_stacks": {"electron_barrier_ev": 0.703, "hole_barrier_ev": 2.592, "percent_with_a_gap": 100.0}, "partly_crystallised": false, "strongest_bragg_peak_of_the_cations": 0.349, "closest_pair_across_without_hydrogen": {"atoms": "S–O", "angstrom": 2.83}, "hydrogens_on_no_anion": 0, "oxygens_with_two_or_more_hydrogens": 0, "quench_ps": 15.3, "structure_from_learned_potential": {"lattice_angstrom": [[11.0, 0.0, 0.0], [-5.5, 9.526, 0.0], [0.0, 0.0, 25.964]], "sites_fractional": [["Mo", 0.1523, 0.6642, 0.0526], ["S", 0.8175, 0.3309, 0.9917], ["S", 0.8187, 0.3308, 0.1117], ["Mo", 0.3189, 0.9972, 0.0529], ["S", 0.9862, 0.665, 0.9929], ["S", 0.9853, 0.663, 0.1128], ["Mo", 0.1519, 0.1652, 0.0525], ["S", 0.8211, 0.8303, 0.9935], ["S", 0.8183, 0.8318, 0.1127], ["Mo", 0.3189, 0.4977, 0.0525], ["S", 0.9858, 0.1647, 0.9916], ["S", 0.9823, 0.1657, 0.11], ["Mo", 0.4854, 0.8308, 0.0525], ["S", 0.154, 0.4997, 0.9922], ["S", 0.1517, 0.497, 0.112], ["Mo", 0.4855, 0.3305, 0.0523], ["S", 0.1519, 0.9969, 0.9933], ["S", 0.152, 0.9993, 0.113], ["Mo", 0.6521, 0.6637, 0.0526], ["S", 0.3192, 0.3317, 0.9926], ["S", 0.319, 0.3316, 0.1123], ["Mo", 0.818, 0.9974, 0.0517], ["S", 0.4856, 0.6639, 0.9929], ["S", 0.4853, 0.664, 0.1124], ["Mo", 0.6519, 0.1638, 0.052], ["S", 0.3185, 0.8312, 0.9931], ["S", 0.3187, 0.8307, 0.1125], ["Mo", 0.8187, 0.4972, 0.0522], ["S", 0.4847, 0.163, 0.9926], ["S", 0.4858, 0.1638, 0.1117], ["Mo", 0.9861, 0.8305, 0.0536], ["S", 0.6523, 0.4979, 0.9924], ["S", 0.6522, 0.4972, 0.1124], ["Mo", 0.9849, 0.3322, 0.0511], ["S", 0.6519, 0.9973, 0.9924], ["S", 0.6524, 0.9981, 0.1121], ["Al", 0.9859, 0.7844, 0.3019], ["Ga", 0.8711, 0.126, 0.7999], ["O", 0.2194, 0.0794, 0.5773], ["O", 0.9073, 0.0844, 0.8687], ["O", 0.2232, 0.8666, 0.5249], ["O", 0.9752, 0.8288, 0.2381], ["Al", 0.1003, 0.4672, 0.5395], ["O", 0.5641, 0.8432, 0.6268], ["O", 0.6805, 0.8706, 0.301], ["O", 0.7586, 0.2109, 0.7998], ["Ga", 0.9999, 0.9298, 0.6072], ["O", 0.5019, 0.5344, 0.6405], ["O", 0.6999, 0.8333, 0.5202], ["O", 0.6058, 0.1158, 0.2969], ["Ga", 0.6086, 0.1338, 0.7551], ["O", 0.6921, 0.7699, 0.8941], ["Ga", 0.8643, 0.8581, 0.4791], ["Ga", 0.838, 0.5077, 0.6262], ["Al", 0.1171, 0.2911, 0.7457], ["O", 0.4443, 0.6991, 0.8039], ["O", 0.9402, 0.8681, 0.8266], ["Ga", 0.3895, 0.3529, 0.635], ["Ga", 0.7296, 0.0086, 0.4174], ["Ga", 0.118, 0.7332, 0.5769], ["Ga", 0.9103, 0.3981, 0.8113], ["O", 0.0762, 0.3461, 0.6862], ["O", 0.4951, 0.5632, 0.4825], ["Ga", 0.0774, 0.2765, 0.2548], ["O", 0.5211, 0.2732, 0.2278], ["Al", 0.7651, 0.7152, 0.6838], ["O", 0.9006, 0.0317, 0.4453], ["O", 0.487, 0.6065, 0.327], ["O", 0.7808, 0.0891, 0.3521], ["O", 0.4015, 0.825, 0.3081], ["O", 0.1981, 0.1672, 0.4914], ["O", 0.1756, 0.601, 0.5918], ["Al", 0.0402, 0.2392, 0.6306], ["O", 0.9819, 0.6228, 0.3169], ["O", 0.1179, 0.8575, 0.6283], ["Al", 0.1534, 0.988, 0.5141], ["O", 0.7155, 0.9375, 0.8076], ["O", 0.9939, 0.5635, 0.6696], ["O", 0.1061, 0.4678, 0.2527], ["Ga", 0.9864, 0.6557, 0.7304], ["Al", 0.2965, 0.0213, 0.6295], ["Ga", 0.8017, 0.5272, 0.3602], ["O", 0.8896, 0.4968, 0.4205], ["O", 0.6653, 0.1031, 0.6938], ["O", 0.1161, 0.6104, 0.4963], ["O", 0.2193, 0.0207, 0.7606], ["Ga", 0.2904, 0.8916, 0.7519], ["O", 0.9482, 0.3574, 0.3513], ["O", 0.253, 0.0938, 0.251], ["O", 0.7452, 0.1886, 0.4373], ["Ga", 0.9101, 0.5598, 0.4904], ["Al", 0.5811, 0.9581, 0.3235], ["O", 0.2361, 0.5737, 0.3511], ["O", 0.5198, 0.8976, 0.8876], ["Al", 0.4367, 0.3061, 0.3892], ["O", 0.9396, 0.4726, 0.8741], ["Ga", 0.07, 0.5225, 0.3192], ["O", 0.0268, 0.326, 0.7946], ["O", 0.0979, 0.3376, 0.4338], ["O", 0.9276, 0.7898, 0.7201], ["O", 0.9251, 0.6072, 0.5657], ["Ga", 0.5204, 0.973, 0.6576], ["O", 0.996, 0.1013, 0.7533], ["Ga", 0.6377, 0.5378, 0.4596], ["O", 0.6177, 0.4688, 0.3932], ["Al", 0.814, 0.8945, 0.854], ["Ga", 0.7382, 0.9087, 0.5887], ["Ga", 0.6761, 0.4472, 0.7465], ["Ga", 0.0922, 0.1632, 0.4342], ["Ga", 0.8524, 0.0308, 0.2977], ["O", 0.8563, 0.4905, 0.7644], ["O", 0.9868, 0.3295, 0.5892], ["Al", 0.5319, 0.8735, 0.8224], ["Al", 0.2169, 0.1396, 0.3155], ["O", 0.3487, 0.4059, 0.402], ["Ga", 0.8124, 0.2525, 0.5592], ["Ga", 0.6593, 0.7249, 0.3492], ["Ga", 0.9333, 0.3488, 0.4257], ["O", 0.8184, 0.7076, 0.3399], ["O", 0.5382, 0.9225, 0.3904], ["O", 0.3544, 0.6606, 0.444], ["Ga", 0.0707, 0.0127, 0.2246], ["O", 0.7066, 0.0618, 0.5654], ["O", 0.9361, 0.0589, 0.6194], ["O", 0.6173, 0.5309, 0.7902], ["O", 0.1438, 0.7258, 0.7667], ["Al", 0.3025, 0.4759, 0.4566], ["O", 0.7376, 0.5381, 0.6791], ["Ga", 0.3474, 0.1998, 0.7371], ["Al", 0.5788, 0.3068, 0.5493], ["O", 0.8807, 0.1973, 0.2651], ["O", 0.0692, 0.9136, 0.4523], ["Al", 0.5545, 0.2468, 0.2906], ["Al", 0.5264, 0.9961, 0.5458], ["O", 0.2119, 0.3011, 0.61], ["Al", 0.5427, 0.7468, 0.4781], ["O", 0.6667, 0.3987, 0.4918], ["Ga", 0.181, 0.9427, 0.3978], ["O", 0.3159, 0.6437, 0.6915], ["O", 0.6272, 0.7259, 0.7141], ["O", 0.0809, 0.1733, 0.2008], ["O", 0.0254, 0.0587, 0.2962], ["O", 0.9154, 0.3771, 0.5058], ["O", 0.6697, 0.7974, 0.4208], ["Al", 0.2756, 0.7698, 0.4798], ["O", 0.3617, 0.189, 0.665], ["Al", 0.6138, 0.2293, 0.4555], ["O", 0.3518, 0.9457, 0.6859], ["O", 0.2042, 0.1353, 0.3864], ["Ga", 0.1494, 0.5374, 0.6613], ["O", 0.4407, 0.3312, 0.5651], ["O", 0.716, 0.3367, 0.5938], ["O", 0.4156, 0.2434, 0.3255], ["Ga", 0.0223, 0.9465, 0.7673], ["Al", 0.3226, 0.4715, 0.3416], ["Al", 0.258, 0.2702, 0.5472], ["O", 0.4661, 0.9667, 0.7844], ["O", 0.4596, 0.8481, 0.5059], ["O", 0.5387, 0.2586, 0.751], ["O", 0.7251, 0.3663, 0.3174], ["Al", 0.7927, 0.2418, 0.316], ["O", 0.1415, 0.9196, 0.3303], ["O", 0.4636, 0.1887, 0.4242], ["Ga", 0.356, 0.7578, 0.3794], ["O", 0.8062, 0.7967, 0.6236], ["O", 0.2603, 0.8313, 0.4168], ["O", 0.4406, 0.011, 0.5997], ["O", 0.9775, 0.9091, 0.5379], ["Ga", 0.4786, 0.6738, 0.6648], ["O", 0.2187, 0.3197, 0.3037], ["O", 0.2305, 0.4193, 0.5207], ["O", 0.8208, 0.6701, 0.4725], ["Ga", 0.5499, 0.641, 0.7774], ["O", 0.5559, 0.1528, 0.5173], ["O", 0.2886, 0.3248, 0.7438], ["H", 0.3362, 0.1638, 0.2321], ["H", 0.5679, 0.2576, 0.1997], ["H", 0.3959, 0.7467, 0.289], ["H", 0.0559, 0.4809, 0.2247], ["H", 0.6172, 0.7886, 0.9028], ["H", 0.0017, 0.1355, 0.8817], ["H", 0.929, 0.5542, 0.8733], ["H", 0.4289, 0.8609, 0.9031]]}, "structure_after_r2scan": {"lattice_angstrom": [[11.0, 0.0, 0.0], [-5.5, 9.526, 0.0], [0.0, 0.0, 25.964]], "sites_fractional": [["Mo", 0.1112, 0.6839, 0.0513], ["S", 0.7773, 0.3502, 0.991], ["S", 0.7776, 0.3509, 0.1117], ["Mo", 0.278, 0.0166, 0.0512], ["S", 0.9444, 0.6835, 0.9909], ["S", 0.9442, 0.6833, 0.1114], ["Mo", 0.1109, 0.1842, 0.0519], ["S", 0.7781, 0.8511, 0.991], ["S", 0.7785, 0.8513, 0.1115], ["Mo", 0.2779, 0.5171, 0.0518], ["S", 0.9453, 0.1851, 0.9912], ["S", 0.9435, 0.1849, 0.1111], ["Mo", 0.4453, 0.851, 0.0515], ["S", 0.1118, 0.5174, 0.9913], ["S", 0.1105, 0.5172, 0.1117], ["Mo", 0.4444, 0.3509, 0.0514], ["S", 0.111, 0.0176, 0.9915], ["S", 0.1108, 0.0155, 0.1114], ["Mo", 0.6115, 0.6839, 0.0514], ["S", 0.2773, 0.3506, 0.9915], ["S", 0.278, 0.3506, 0.1119], ["Mo", 0.7781, 0.0182, 0.0512], ["S", 0.4444, 0.6832, 0.9917], ["S", 0.4453, 0.6842, 0.1117], ["Mo", 0.6114, 0.184, 0.0515], ["S", 0.2784, 0.8504, 0.9911], ["S", 0.2781, 0.8504, 0.1116], ["Mo", 0.7776, 0.5172, 0.0512], ["S", 0.4447, 0.184, 0.9912], ["S", 0.4437, 0.1835, 0.1111], ["Mo", 0.9442, 0.8497, 0.0512], ["S", 0.6109, 0.5172, 0.9911], ["S", 0.6114, 0.5173, 0.1116], ["Mo", 0.944, 0.351, 0.0511], ["S", 0.6118, 0.0184, 0.9914], ["S", 0.6118, 0.0176, 0.1119], ["Al", 0.9993, 0.7802, 0.3009], ["Ga", 0.8724, 0.1243, 0.8012], ["O", 0.2688, 0.1003, 0.5726], ["O", 0.9069, 0.0624, 0.869], ["O", 0.2338, 0.8624, 0.5258], ["O", 0.9925, 0.8236, 0.2366], ["Al", 0.1147, 0.459, 0.5401], ["O", 0.5583, 0.8264, 0.6323], ["O", 0.6901, 0.8669, 0.3007], ["O", 0.76, 0.2091, 0.8029], ["Ga", 0.9955, 0.9151, 0.6147], ["O", 0.5324, 0.5535, 0.6508], ["O", 0.7025, 0.8167, 0.5178], ["O", 0.6183, 0.1129, 0.2982], ["Ga", 0.6092, 0.1225, 0.7583], ["O", 0.6714, 0.7176, 0.8642], ["Ga", 0.886, 0.8606, 0.4843], ["Ga", 0.8519, 0.4986, 0.6262], ["Al", 0.1201, 0.2868, 0.7473], ["O", 0.448, 0.6898, 0.7975], ["O", 0.9307, 0.8498, 0.8155], ["Ga", 0.4263, 0.3703, 0.6363], ["Ga", 0.7411, 0.0027, 0.4177], ["Ga", 0.13, 0.7308, 0.578], ["Ga", 0.9135, 0.3965, 0.8119], ["O", 0.0925, 0.3504, 0.687], ["O", 0.5063, 0.5569, 0.4799], ["Ga", 0.0868, 0.2731, 0.2529], ["O", 0.5339, 0.2705, 0.2297], ["Al", 0.7423, 0.685, 0.6796], ["O", 0.9099, 0.0271, 0.4486], ["O", 0.5018, 0.593, 0.3237], ["O", 0.794, 0.084, 0.353], ["O", 0.4144, 0.8236, 0.3083], ["O", 0.2146, 0.1728, 0.4923], ["O", 0.1782, 0.5905, 0.5932], ["Al", 0.0794, 0.2427, 0.6336], ["O", 0.9937, 0.6173, 0.3168], ["O", 0.1352, 0.8653, 0.6255], ["Al", 0.1728, 0.9948, 0.5178], ["O", 0.713, 0.939, 0.8071], ["O", 0.0036, 0.5613, 0.6702], ["O", 0.1189, 0.4648, 0.2522], ["Ga", 0.9847, 0.6505, 0.7296], ["Al", 0.3156, 0.0305, 0.628], ["Ga", 0.8192, 0.5277, 0.3608], ["O", 0.905, 0.4955, 0.4217], ["O", 0.6701, 0.0892, 0.6983], ["O", 0.1278, 0.6048, 0.4977], ["O", 0.213, 0.013, 0.7546], ["Ga", 0.2878, 0.8866, 0.7497], ["O", 0.9619, 0.3546, 0.352], ["O", 0.2631, 0.0932, 0.2518], ["O", 0.7603, 0.1873, 0.4368], ["Ga", 0.9215, 0.5527, 0.4925], ["Al", 0.5934, 0.9548, 0.3244], ["O", 0.2508, 0.5718, 0.35], ["O", 0.5195, 0.8683, 0.8865], ["Al", 0.4629, 0.3183, 0.3887], ["O", 0.943, 0.472, 0.8745], ["Ga", 0.0828, 0.5179, 0.3189], ["O", 0.0291, 0.3234, 0.7959], ["O", 0.1111, 0.3354, 0.4341], ["O", 0.923, 0.7766, 0.711], ["O", 0.9354, 0.6065, 0.567], ["Ga", 0.5272, 0.968, 0.6593], ["O", 0.9954, 0.0994, 0.7555], ["Ga", 0.6569, 0.5405, 0.4617], ["O", 0.6389, 0.4779, 0.3941], ["Al", 0.8132, 0.8828, 0.8457], ["Ga", 0.7047, 0.8657, 0.5862], ["Ga", 0.676, 0.4301, 0.7457], ["Ga", 0.103, 0.1597, 0.4363], ["Ga", 0.8638, 0.0265, 0.2978], ["O", 0.8587, 0.4845, 0.7637], ["O", 0.0083, 0.3067, 0.587], ["Al", 0.5249, 0.8602, 0.8199], ["Al", 0.2256, 0.136, 0.3167], ["O", 0.3594, 0.4013, 0.4], ["Ga", 0.8313, 0.2369, 0.561], ["Ga", 0.6702, 0.7183, 0.3475], ["Ga", 0.9477, 0.347, 0.4265], ["O", 0.8334, 0.7068, 0.3392], ["O", 0.5471, 0.9225, 0.391], ["O", 0.3643, 0.6562, 0.443], ["Ga", 0.0806, 0.0082, 0.2247], ["O", 0.7145, 0.0443, 0.5665], ["O", 0.9991, 0.0664, 0.6417], ["O", 0.6047, 0.4996, 0.7892], ["O", 0.141, 0.7234, 0.7667], ["Al", 0.3122, 0.4699, 0.4551], ["O", 0.7382, 0.5166, 0.6769], ["Ga", 0.3498, 0.1941, 0.7355], ["Al", 0.6023, 0.3063, 0.5506], ["O", 0.892, 0.1939, 0.2663], ["O", 0.082, 0.9147, 0.457], ["Al", 0.5663, 0.243, 0.2924], ["Al", 0.5364, 0.993, 0.5451], ["O", 0.2516, 0.3238, 0.6103], ["Al", 0.5493, 0.7386, 0.4741], ["O", 0.6911, 0.4017, 0.4932], ["Ga", 0.1818, 0.935, 0.3993], ["O", 0.3187, 0.6537, 0.696], ["O", 0.6453, 0.7267, 0.7237], ["O", 0.0801, 0.1628, 0.2001], ["O", 0.0335, 0.0464, 0.2964], ["O", 0.9289, 0.3699, 0.5081], ["O", 0.6755, 0.7932, 0.4177], ["Al", 0.2842, 0.7651, 0.4806], ["O", 0.3838, 0.1982, 0.6642], ["Al", 0.6334, 0.2324, 0.456], ["O", 0.36, 0.9487, 0.6855], ["O", 0.2018, 0.1224, 0.3865], ["Ga", 0.16, 0.5371, 0.6634], ["O", 0.4808, 0.3558, 0.5668], ["O", 0.7378, 0.3262, 0.5942], ["O", 0.4269, 0.2414, 0.327], ["Ga", 0.015, 0.9385, 0.7573], ["Al", 0.3344, 0.4671, 0.3395], ["Al", 0.2904, 0.2783, 0.5481], ["O", 0.4595, 0.9573, 0.7858], ["O", 0.4699, 0.8434, 0.5057], ["O", 0.5377, 0.243, 0.7515], ["O", 0.7358, 0.3614, 0.3205], ["Al", 0.8051, 0.238, 0.3176], ["O", 0.1541, 0.9112, 0.3311], ["O", 0.4843, 0.2023, 0.4262], ["Ga", 0.3645, 0.7573, 0.3795], ["O", 0.7986, 0.7895, 0.622], ["O", 0.2669, 0.8267, 0.4178], ["O", 0.4582, 0.0114, 0.6002], ["O", 0.9973, 0.9251, 0.5439], ["Ga", 0.486, 0.6756, 0.6822], ["O", 0.2251, 0.3133, 0.3031], ["O", 0.2504, 0.4222, 0.5201], ["O", 0.8392, 0.6725, 0.4752], ["Ga", 0.5799, 0.6441, 0.7919], ["O", 0.5751, 0.1524, 0.5173], ["O", 0.2895, 0.3161, 0.7443], ["H", 0.3487, 0.162, 0.2337], ["H", 0.5807, 0.2585, 0.2007], ["H", 0.4046, 0.7472, 0.287], ["H", 0.0813, 0.4889, 0.2227], ["H", 0.5999, 0.7251, 0.884], ["H", 1.0, 0.1063, 0.8834], ["H", 0.9294, 0.552, 0.8743], ["H", 0.4306, 0.832, 0.9035]]}, "definitions": "The barrier for holes is the channel's valence edge less the insulator's, and that for electrons is the insulator's conduction edge less the channel's. By our own rule, the glass's valence edge passes over one filled level for every 20 anions, which in oxides usually puts it 0.2 to 0.7 eV under the highest, and with nitrogen can put it further. Its conduction edge passes over up to as many empty levels that are spread over fewer than ten atoms.", "run_times": ["r²SCAN and HSE06 on the channel in our DFT code, 2 runs (3 to 12 atoms): 8 to 30 s each on 16 vCPUs (AMD EPYC, Intel Xeon).", "melt, quench and vibrations of the glass with PET-MAD, 6 runs (125 atoms): 1,431 to 3,516 s each on 4 vCPUs (AMD EPYC, Intel Xeon).", "r²SCAN relaxation of the glass in our DFT code, 6 runs (125 atoms): 185 to 654 s each on 16 vCPUs (AMD EPYC, Intel Xeon).", "levels of the glass in our DFT code, once with HSE06 and twice with dielectric-dependent PBE0, 6 runs (125 atoms): 289 to 630 s each on 16 vCPUs (AMD EPYC, Intel Xeon).", "melt and quench of the film with PET-MAD, 16 runs (147 atoms): 2,215 to 3,009 s each on 4 vCPUs (AMD EPYC).", "relaxation of the sheet on the film with PET-MAD and D3, 16 runs (183 atoms): 546 to 911 s each on 4 vCPUs (AMD EPYC).", "r²SCAN+rVV10 relaxation of the stack in our DFT code, 16 runs (183 atoms): 69 to 355 s each on 16 vCPUs (AMD EPYC, Intel Xeon)."]}